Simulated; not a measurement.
{"material": "amorphous In₇₈Sn₂₂ oxide", "nominal_atomic_percent": {"In": 29.89, "O": 61.69, "Sn": 8.43}, "how_its_cells_were_made": "The learned potential PET-MAD-S 1.6 cooled 6 melts of about 100 atoms (starting temperature 3500 to 4200 K) at 78 to 240 K/ps, with its pressure corrected to DFT's, to 45% of their starting temperature, and then to 300 K in a few ps. VASP, in r²SCAN+rVV10 without spin, then relaxed each glass's atoms and volume at 0 K. Springs kept the hot anions from pairing. So fast a quench leaves more disorder than a real glass has, and the composition may really crystallise or unmix.", "cells": 6, "density": {"method": "The volume that VASP's r²SCAN+rVV10 gave after the learned potential's quench.", "known_error": "It was 4% from the measured density (root mean square) in 45 oxide glasses and dense films.", "g_per_cm3": 6.72}, "thermal_conductivity": {"method": "Calculated by the harmonic theory of Allen and Feldman, in r²SCAN+rVV10 without spin, by our plane-wave PAW DFT code. That relaxed each cell's atoms again at its volume, to 0.003 eV/Å, and found its force constants by perturbation theory, at 500 eV and Γ. They were interpolated to 4×4×4 wavevectors, with the long-ranged forces of the Born charges. A mode's diffusivity sums its couplings to the others by the heat flux, and we gave that sum's delta function a Gaussian's standard deviation of 0.97 to 1 meV, which is four spacings of the lower half of the modes. The modes have Bose–Einstein statistics, and the structure is frozen at every temperature. Anharmonicity, the long free paths of sound waves, any electrons' heat and a film's interfaces are left out.", "known_error": "It usually reads low, and it failed its check on films. For about 55 bulk oxide glasses at room temperature, it gave a median 0.8 of the measured value, and 0.65 to 1.1 for eight in ten. About a quarter of those were measured as diffusivities, which we multiplied by our own heat capacities. For 19 oxide and nitride films the median was 0.8 too, but that range was 0.5 to 1.6, and it predicted the changes between one laboratory's films no better than assuming none. In–Zn and In–Ga–Zn oxides read 0.45 to 0.75, and no oxide of Hf or Zr could be checked. Other temperatures are nearly unchecked, and the cold values can be much lower still, as Si₃N₄'s was at 100 K.", "numerical_tests": "In tests on three to fourteen oxide cells each, other k-points, a higher cutoff or HSE06 moved the value at 300 K by under 2%. Twice the atoms moved Al₂O₃'s by 2%, and SiO₂'s by −1 ± 8%. VASP's force constants, with our own sum, agreed within 3% in two cells.", "cautions": ["Some of these results are doubtful; see the notes after them."], "at_300_k_w_per_m_k": 0.756, "its_standard_error_over_the_cells": 0.02, "by_cell_at_300_k_w_per_m_k": {"1": 0.788, "2": 0.692, "3": 0.772, "4": 0.773, "5": 0.711, "6": 0.801}, "thermal_diffusivity_at_300_k_mm2_per_s": 0.311, "by_temperature_w_per_m_k": {"100 K": 0.433, "150 K": 0.563, "200 K": 0.652, "250 K": 0.714, "300 K": 0.756, "400 K": 0.807, "500 K": 0.835, "600 K": 0.851}, "notes_on_the_results": {"cautions": ["In cell 4, the Bragg reflections are near or over our limit for a glass, so there may be some crystalline order.", "In cells 2 and 5, some interpolated modes away from Γ are imaginary, and are left out."]}}, "minimum_thermal_conductivity": {"method": "Cahill and Pohl's formula, for comparison, with the speeds of sound from Voigt's averages of VASP's r²SCAN+rVV10 elastic constants. For those a learned potential proposed how the ions follow a strain.", "known_error": "For about 75 oxides and nitrides, the value at 300 K was a median 1.0 times the measured one, and 0.7 to 1.6 for eight in ten. Such cells' Young's moduli average about a fifth under the measured ones, so the speeds are probably a tenth low.", "longitudinal_and_transverse_speeds_km_per_s": [4.84, 2.39], "at_300_k_w_per_m_k": 0.86, "at_high_temperature_w_per_m_k": 0.95}, "thermodynamics": {"method": "Our harmonic sums over the same r²SCAN+rVV10 modes of our DFT code, at constant volume.", "known_error": "They weren't checked against measurements. They leave out anharmonicity, expansion, the glass transition and the configurational entropy.", "heat_capacity_j_per_g_k": {"100 K": 0.164, "150 K": 0.237, "200 K": 0.292, "250 K": 0.333, "300 K": 0.362, "400 K": 0.398, "500 K": 0.418, "600 K": 0.43}, "vibrational_entropy_at_300_k_j_per_k_and_mole_of_atoms": 22.1, "zero_point_energy_mev_per_atom": 61.9}, "vibrations": {"method": "Our sums over the same harmonic r²SCAN+rVV10 modes and Allen–Feldman diffusivities of our DFT code, with the cells pooled. A participation ratio is 1 where all atoms share a mode's energy equally.", "known_error": "They weren't checked against measurements. In four cells of various glasses, VASP's wavenumbers agreed within about 5 cm⁻¹ (root mean square). So small a cell describes the lowest band poorly, and overstates a localised mode's participation ratio.", "columns": ["per cent of the modes", "their mean diffusivity in mm²/s", "per cent of the conductivity at 300 K", "their mean participation ratio at Γ", "per cent of the infrared intensity at Γ, by the Born charges of every cell"], "by_wavenumber_per_cm": {"0 to 50": [2.3, 0.751, 7.0, 0.17, 0.2], "50 to 100": [9.6, 0.468, 18.1, 0.28, 1.5], "100 to 150": [11.9, 0.417, 19.7, 0.32, 2.7], "150 to 200": [10.2, 0.364, 14.4, 0.36, 5.1], "200 to 250": [8.7, 0.261, 8.4, 0.38, 6.2], "250 to 300": [6.9, 0.191, 4.7, 0.33, 7.3], "300 to 350": [6.5, 0.202, 4.4, 0.28, 10.6], "350 to 400": [5.8, 0.211, 3.9, 0.23, 12.9], "400 to 450": [6.5, 0.248, 4.7, 0.25, 16.2], "450 to 500": [6.6, 0.266, 4.7, 0.27, 12.2], "500 to 550": [6.4, 0.246, 3.9, 0.27, 9.4], "550 to 600": [6.4, 0.215, 3.1, 0.23, 6.5], "600 to 650": [5.4, 0.173, 1.9, 0.18, 4.1], "650 to 700": [4.2, 0.111, 0.9, 0.12, 3.1], "700 to 750": [2.0, 0.048, 0.2, 0.06, 1.5], "750 to 800": [0.6, 0.024, 0.0, 0.03, 0.5], "850 to 900": [0.1, 0.011, 0.0, 0.01, 0.1]}}, "dielectric_response": {"method": "Perturbation theory in r²SCAN+rVV10 by our DFT code, on a shifted 2×2×2 mesh, with the ions' part from the harmonic modes at Γ. One soft mode can dominate that part in a cell, so these are medians over every cell.", "known_error": "These weren't themselves checked against measurements. In 356 oxide cells both constants were a median 2% above those of a method in VASP, whose static constant erred by about 25% against measured oxides. That one was 1.6 to 1.8 times too high for five of nine films with much La or Zr, and only 0.4 to 0.6 of the four highest measured constants, those of Nb₂O₅, SrTa₂O₆, LaLuO₃ and a bismuth borate.", "electronic_dielectric_constant": 4.44, "static_dielectric_constant": 16.0, "mean_born_charges_e": {"In": 3.27, "O": -2.13, "Sn": 4.0}}, "notes_on_the_results": {"remarks": ["2 of the 6 melts showed Bragg peaks at first, and ended amorphous only when cooled again, faster."]}, "run_times": ["r²SCAN+rVV10 relaxation, perturbation theory with a field and Allen–Feldman sums in our DFT code, 6 runs (99 to 102 atoms): 616 to 800 s each on 16 vCPUs (AMD EPYC)."]}